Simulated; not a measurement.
{"formula": "Mg2Ge2As3P", "space_group": "C2", "property": "surface energy and band edges", "of": {"face": "(1 0 0)", "termination": "half a plane of As, with MgGe at 1.40 Å beneath it as cut"}, "method": {"name": "r²SCAN on a slab, with HSE06 for the band edges that are marked so", "program": "dft", "known_error": "In our tests on ten faces, ionisation energies were on average 0.4 eV off in HSE06 and 0.8 in r²SCAN, and up to 1.1 and 1.7 too low (MgO), and seven faces' affinities 0.3 and 0.4 eV off on average, and up to 0.9 and 1.2; the surface energy is untested."}, "notes": ["The band edges are the crystal's own, and leave out the face's states in the gap.", "The cut leaves half of one plane on each side, and a face that ends in a whole plane can have very different values.", "The slab is bare and stoichiometric. A learned potential (PET-OMat) chose its cut and starting positions, from which r²SCAN relaxed it, with its middle held. A reconstruction may have been missed.", "The remaining notes are on the crystal's structure and ground state.", "The gap in r²SCAN is typically 20 to 30% too narrow, by our tests."], "caution": "Some of these results are doubtful; see the notes after them.", "structure": {"cell": {"a": 12.411, "b": 5.931, "c": 5.892, "beta": 117.86}, "sites": [["Mg", "4c", 0.1209, 0, 0.8637], ["Ge", "4c", 0.1235, 0.488, 0.3786], ["As", "2a", 0, 0.7149, 0], ["As", "4c", 0.2501, 0.7412, 0.727], ["P", "2b", 0, 0.2741, 0.5]], "relaxed_in": "r²SCAN", "starting_structure": "a calculated one from the Open Quantum Materials Database", "slab": {"atoms": 64, "thickness_A": 21.9, "surface_cell": {"a": 5.93, "b": 11.78, "gamma": 90.0}}}, "values": {"surface_energy_J_per_m2": 0.82, "ionisation_energy_eV": 5.36, "electron_affinity_eV": 3.9, "ionisation_energy_hse06_eV": 5.56, "electron_affinity_hse06_eV": 3.78, "gap_at_face_eV": 0.68, "filled_surface_states_above_valence_top_eV": 0.2, "empty_surface_states_below_conduction_bottom_eV": 0.58, "tensile_surface_stress_averaged_over_directions_N_per_m": 1.1, "outer_atoms_move_out_from_slab_middle_A": {"As": 0.12}}, "ground_state": {"method": "r²SCAN", "program": "dft", "energy_above_hull_meV_per_atom": 12, "magnetic_order": "none"}, "notes_on_the_results": {"notes": ["Those differ slightly, which adds to the error of any difference between the runs, and can by itself fail a check.", "Relaxing forms new As–As bonds of 2.49 Å.", "It moves Ge atoms by up to 1.1 Å, so the values are of a face that has rearranged, and may no longer end as it was cut.", "The cut breaks 5.7 Ge–As (2.43 Å) and 5.7 Mg–As (2.60 to 2.61 Å) bonds per nm², for the two new faces together."]}, "run_times": {"this_property": ["The learned potential PET-OMat, first guess at the structure, which DFT may not use (8 atoms): 10 s on 4 vCPUs (Intel Xeon).", "The learned potential PET-OMat, screening and relaxations of candidate slabs, 4 runs (at most 128 atoms): from 40 s (1 face) to 5.1 min (15 faces) on 16 vCPUs (AMD EPYC), summing to 7.8 min.", "r²SCAN relaxation in a fixed cell, 2 runs (48 atoms, cell with vacuum): 1.8 min (3 k-points, 6 steps) and 2.1 min (6 k-points, 7 steps) on 4 vCPUs.", "r²SCAN relaxation in a fixed cell, 4 runs (cell with vacuum): from 71 s (48 atoms, 6 k-points, 6 steps) to 2.2 min (64 atoms, 12 k-points, 6 steps) on 16 vCPUs (AMD EPYC), summing to 6.8 min.", "r²SCAN single point, 8 runs: from 13 s (8 atoms, 60 k-points) to 2.7 min (48 atoms, 10 k-points, cell with vacuum) on 4 vCPUs, summing to 7.9 min.", "r²SCAN single point, 16 runs: from 21 s (16 atoms, 105 k-points) to 4.1 min (64 atoms, 40 k-points, cell with vacuum) on 16 vCPUs (AMD EPYC), summing to 20 min.", "r²SCAN single point with band energies, 3 runs (cell with vacuum): from 2.7 min (64 atoms, 15 k-points, bands at 17 k-points) to 3.1 min (72 atoms, 10 k-points, bands at 18 k-points) on 16 vCPUs (AMD EPYC), summing to 8.8 min.", "r²SCAN single point with band energies, 2 runs (8 atoms, bands at 1 k-point): 10 s (42 k-points) and 12 s (75 k-points) on 4 vCPUs (AMD EPYC).", "HSE06 single point with band energies (8 atoms, 75 k-points, bands at 3 k-points): 48 s on 16 vCPUs (Intel Xeon).", "HSE06 single point, 2 runs (48 atoms, cell with vacuum): 59 min (6 k-points) and 60 min (3 k-points) on 16 vCPUs (AMD EPYC).", "HSE06 single point (48 atoms, 6 k-points, cell with vacuum): 3.0 min on 16 vCPUs (AMD EPYC).", "Together these used 45 vCPU-hours.", "These runs were for 5 cuts of its faces together."]}}